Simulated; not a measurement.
{"property": "capture of carriers at a defect's level", "host": "monoclinic HfO₂", "formula": "HfO2", "space_group": "P2_1/c", "defect": "Sn on a site of Hf next to an interstitial F", "symbol": "Sn_Hf–F_i", "level": "(0/-1)", "series": ["Capture at the levels of Sn_Hf–F_i in monoclinic HfO₂", "Capture at the (0/-1) level of Sn_Hf in monoclinic HfO₂, alone and with a neighbouring defect", "Capture at the (0/-1) level of F_i in monoclinic HfO₂, alone and with a neighbouring defect"], "method": "Every value is calculated by DFT, and not measured, in our plane-wave PAW DFT code. Each is under its method's name: the screened hybrid HSE06; DD-r²SCAN, which is r²SCAN with a share of 1/ε∞ = 0.22 of unscreened exact exchange; the middle-range hybrid HISS; or plain r²SCAN, whose gap is too narrow. The cell has 144 sites, on r²SCAN's lattice, with one mean-value k-point and smooth cutoffs centred on 510 eV (HSE06 and HISS) and 570 eV (DD-r²SCAN and r²SCAN). Each charge's start came from a search of many sites, shapes and spins in r²SCAN and HSE06, on an earlier build. HSE06 relaxed those starts. To find two states that a downhill path joins, one charge's structure is then given the other charge and relaxed. Each method relaxed both states at those spins, and followed each along the line through the minima, with closed shells kept unpolarised. Lower electronic states were searched for at both minima's structures, and not at the other points. The points take a looser SCF tolerance than the default, which moved a test's energy by under 0.2 meV. Where the carrier leaves its orbital on the defect, the difference of the two curves is extended as a straight line. Levels have Kumagai and Oba's correction (Phys. Rev. B 89, 195205), and count from that method's own band edges. The ions beyond the cell are added, as a second vibration that a point charge displaces, to the relaxation energies, Huang–Rhys factors, light, barriers and cross-sections. Cross-sections follow Alkauskas, Yan and Van de Walle (Phys. Rev. B 90, 075202), on each method's anharmonic curves. All take HSE06's electron–phonon coupling with the bands within 26 meV of the edge, uncorrected for the cell's charge, and a point charge's Sommerfeld factor at HSE06's harmonic mean mass. That analysis is by our own code. There is no spin–orbit coupling, dispersion term, vibrational entropy or narrowing of the gap by vibrations.", "lab_check": {"result": "This kind missed most of the marks that were set before it was compared with measurements. Only its levels passed. The figures are HSE06's, mostly for Si, Ge and GaN, and no gate oxide or silicon nitride was checked.", "levels": "Passed in HSE06 and DD-r²SCAN, and missed in the other two. 55 of 57 were found, and missed by 0.13 eV on average (10% of the gap), and by up to 0.67. DD-r²SCAN's missed by 0.13, HISS's by 0.18 and r²SCAN's by 0.28. Differences within a host missed by 0.14 eV, which is 90% of their mean size, though those over 0.2 eV had the right sign in 93% of pairs. The only three in oxides (Ga₂O₃ and ZnO) were all about 0.4 eV too shallow (34 to 71% of their depth). HSE06's gaps of GaN and AlN are 8% too narrow, and the other hybrids' 5 to 16% too wide. Oxides' gaps may be further off.", "relaxation_energies": "Missed. 20 were too large by 0.17 eV on average (53% of the measured mean), as an offset and not a factor, and the other hybrids' were larger still. In GaN about 0.07 eV of that comes from how the measured ones are defined. Changes within a host were good to 28%, and those over 0.1 eV had the right sign in 96% of pairs. Ten phonon energies were 37% too low, largely as they leave out the ions beyond the cell.", "light": "Missed. All 16 energies were too low, by 0.45 eV on average (17%; DD-r²SCAN's missed by 12% and HISS's by 11%) and by up to 1.3 in ZnO, though changes over 0.2 eV within a host all had the right sign. Ten widths in GaN were within 11% on average, but their order was unreliable.", "cross_sections": "Missed badly. 30 of 44 got a value. The 16 that release under three times their relaxation energy were off by a median factor of 10, and by up to 10⁵. The other 14 were off by a median factor of about 6,000, and by up to 10¹⁰ or more, nearly all too low, as were all 7 at attractive centres.", "barriers": "Missed. The cross-sections' own had a value for only 11, which missed by 0.02 eV on average, or as much as their size. Of the 16 classical barriers on the curves, 8 were under 0.1 eV, and the rest were 0.12 to 2.3 eV. So a high barrier or a small cross-section here doesn't show that the real capture is slow."}, "known_error": "A random sample, of 69 levels of 25 defects, was repeated in HSE06 in a cell about twice as large, at one k-point. In gaps over 2 eV the levels moved by 0.3% of the gap on average, the relaxation energies by 1.5% of their mean and the barriers by 5% of theirs. In narrower gaps those were 1.3%, 7% and 27%, the last mostly in a few cases. Cross-sections typically moved under twofold, but at worst by over 10⁵ (in Ge). By the later, fuller set of those repeats, about one in nine distances between the minima, and one in seven Huang–Rhys factors, moved by 10% or more. Searching 26 crossings in all coordinates changed their barriers by about 20% of their mean, and lowered 5 by over 0.1 eV. In a small cell, VASP's HSE06 repeated 172 sums of the two relaxation energies to 0.3% of their mean in the wider gaps, and to 0.5% in the narrower. In one more it ended in another electronic state, and was 55% higher. A barrier that rests on an extended curve is rough. Searching 61 defects again, with three times the random moves, found a lower state at 7 of their 183 stable charges (4%).", "definitions": "Q is the mass-weighted distance along the straight line from the higher charge's minimum (x = 0) to the lower's (x = 1). A charge's relaxation energy is its energy at the other's structure above its own minimum. Its phonon energy is from the cell's curvature along Q about that minimum, and its Huang–Rhys factor counts the phonons in its relaxation. A barrier on the curves is the least classical energy at which the two states meet, with the carrier at its band's edge. Tunnelling or a crossing off the line can make a real activation energy far lower, and a repulsive centre's field adds to it. Marcus's is (released − λ)²/4λ, for the mean relaxation energy λ, where the two are within twofold. A capture is inverted if it releases more than the final charge's relaxation energy. Light's energies are vertical ones, between the level and that band's edge. They're given where they lie in the gap and both charges keep the carrier on the defect, and don't show that it glows. A width is at half height, for a Gaussian. It takes one vibration along the line for all those in the cell, and so is narrower than they would give wherever soft and stiff ones both take part. A cross-section is for direct capture by many phonons alone, into one final structure, and is the coefficient over √(3kT/m), with the density-of-states mass. It leaves out capture through excited or hydrogen-like states, other vibrations, Auger capture and light, so a real one can be far larger. The carrier is taken to be in its band, though many oxides trap holes by themselves. A host's atom between the sites, with an empty site beside it, has sometimes just swung aside by about 1 Å, with its bonds whole. A small v is a vacancy.", "notes_with_values_in_HSE06_unless_they_name_another_method": ["In this host HSE06 traps a hole with no defect, about 0.11 eV from its band's edge. So a defect binds one only by as much as its level is deeper than that.", "Some of these results are doubtful; see the notes after them."], "band_gap_eV": {"HSE06": 5.72, "DD-r²SCAN": 6.58, "HISS": 6.58, "r²SCAN": 4.59}, "level_above_valence_band_eV": {"HSE06": 1.25, "DD-r²SCAN": 1.74, "HISS": 1.77, "r²SCAN": 0.61}, "distance_between_the_minima_u½Å": {"HSE06": 3.33, "DD-r²SCAN": 3.5, "HISS": 3.56, "r²SCAN": 3.06}, "longest_move_of_an_atom_Å": {"HSE06": 0.24, "DD-r²SCAN": 0.22, "HISS": 0.22, "r²SCAN": 0.23}, "part_of_each_relaxation_energy_from_ions_beyond_the_cell_eV": 0.28, "states": [{"charge": 0, "net_spin_μB": 1, "structure_in_HSE06": "One Sn lies on a 7-fold site of Hf, with 7 O at 2.03 to 2.23 Å. One F lies between the sites, with 5 O at 2.07 to 2.55 Å and 3 Hf at 2.24 to 2.44 Å. Those two atoms are 3.14 Å apart.", "relaxation_is_a_rough_one_from_an_extended_curve_in": "HSE06 and r²SCAN", "relaxation_energy_eV": {"HSE06": 1.38, "DD-r²SCAN": 1.46, "HISS": 1.59, "r²SCAN": 1.19}, "phonon_energy_meV": {"HSE06": 30, "DD-r²SCAN": 30, "HISS": 30, "r²SCAN": 29}, "Huang_Rhys_factor": {"HSE06": 40.0, "DD-r²SCAN": 43.0, "HISS": 47.0, "r²SCAN": 35.0}}, {"charge": -1, "net_spin_μB": 0, "structure_in_HSE06": "One Sn lies on a 7-fold site of Hf, with 7 O at 2.02 to 2.29 Å. One F lies between the sites, with 3 Hf at 2.15 to 2.49 Å and 6 O at 2.26 to 2.61 Å. Those two atoms are 3.29 Å apart.", "relaxation_energy_eV": {"HSE06": 1.63, "DD-r²SCAN": 1.69, "HISS": 1.76, "r²SCAN": 1.47}, "phonon_energy_meV": {"HSE06": 33, "DD-r²SCAN": 32, "HISS": 32, "r²SCAN": 33}, "Huang_Rhys_factor": {"HSE06": 45.0, "DD-r²SCAN": 48.0, "HISS": 50.0, "r²SCAN": 39.0}}], "electron_capture": {"reaction": "Sn_Hf–F_i(0) + e⁻ → Sn_Hf–F_i(-1)", "centre": "neutral", "energy_released_eV": {"HSE06": 4.47, "DD-r²SCAN": 4.84, "HISS": 4.8, "r²SCAN": 3.97}, "Marcus's_barrier_eV": {"HSE06": 1.46, "DD-r²SCAN": 1.69, "HISS": 1.46, "r²SCAN": 1.32}, "emitted_light_eV": {"HSE06": 2.84, "DD-r²SCAN": 3.15, "HISS": 3.05, "r²SCAN": 2.51}, "its_width_at_0_K_eV": {"HSE06": 0.61, "DD-r²SCAN": 0.61, "HISS": 0.62, "r²SCAN": 0.6}, "absorbed_light_that_frees_the_carrier_eV": {"DD-r²SCAN": 6.3, "HISS": 6.39}, "doubts_on_the_cross_section": "The coupling along the line is very weak, as it is where symmetry forbids it, so other vibrations, or a band just past the edge, may carry the capture.", "direct_multiphonon_cross_section_at_300_K_cm²": {"HSE06": "under 1e-24", "DD-r²SCAN": "under 1e-24", "HISS": "under 1e-24", "r²SCAN": "under 1e-24"}, "in_HSE06": {"coupling_eV_per_u½Å": 0.0039, "coupling_taken_at": "Sn_Hf–F_i(0)", "Sommerfeld_factor_at_300_K": 1.0}}, "hole_capture": {"reaction": "Sn_Hf–F_i(-1) + h⁺ → Sn_Hf–F_i(0)", "centre": "attractive", "energy_released_eV": {"HSE06": 1.25, "DD-r²SCAN": 1.74, "HISS": 1.77, "r²SCAN": 0.61}, "barrier_rests_on_an_extended_curve_in": "HSE06, DD-r²SCAN, HISS and r²SCAN", "barrier_on_the_curves_eV": {"HSE06": 0.0, "DD-r²SCAN": 0.02, "HISS": 0.01, "r²SCAN": 0.08}, "Marcus's_barrier_eV": {"HSE06": 0.01, "DD-r²SCAN": 0.0, "HISS": 0.0, "r²SCAN": 0.1}, "emitted_light_eV": {"DD-r²SCAN": 0.28, "HISS": 0.18}, "absorbed_light_that_frees_the_carrier_eV": {"HSE06": 2.88, "DD-r²SCAN": 3.43, "HISS": 3.53, "r²SCAN": 2.08}, "doubts_on_the_cross_section": "A value over 1.4e-14 cm² passes what s-wave scattering allows at 300 K, so it only shows that the capture is very fast.", "direct_multiphonon_cross_section_at_300_K_cm²": {"HSE06": 1.4e-13, "DD-r²SCAN": 1.2e-13, "HISS": 1.6e-13, "r²SCAN": 8.2e-15}, "its_range_among_the_hybrids_in_decades": 0.1, "in_HSE06": {"coupling_eV_per_u½Å": 0.017, "coupling_taken_at": "Sn_Hf–F_i(0)", "Sommerfeld_factor_at_300_K": 15.0, "coefficient_at_300_K_cm³_per_s": 9.1e-07, "cross_section_cm²": {"150 K": 3.2e-13, "450 K": 8.1e-14}, "its_activation_energy_near_300_K_eV": -0.03}}, "agreement_between_methods": {"the_level_lies": {"in the gap's lower half": "HSE06, DD-r²SCAN, HISS and r²SCAN"}, "the_lower_barrier_on_the_curves_is": {"the hole's": "HSE06, DD-r²SCAN, HISS and r²SCAN"}, "the_electron's_capture_is": {"inverted": "HSE06, DD-r²SCAN, HISS and r²SCAN"}, "the_hole's_capture_is": {"not inverted": "HSE06 and r²SCAN", "inverted": "DD-r²SCAN and HISS"}, "range_of_λ_among_the_hybrids_as_percent_of_its_mean": 11}, "atoms_in_HSE06": {"orbital_that_takes_the_carrier": "By Löwdin's projections at x = 0.5 and one k-point, which can make like atoms differ, it has 62% on O4 (mostly p), 15% on O3 (mostly p) and 8% on F1 (mostly p), and 2% on the half of the atoms that is furthest from the defect.", "bonds_and_near_distances_that_change_most_Å_from_0_to_-1": ["Hf2–F1 2.356 → 2.148", "O12–Hf1 2.184 → 2.337", "Hf1–O4 2.211 → 2.060", "O4–Hf3 2.228 → 2.102", "O11–Hf3 2.240 → 2.326", "Hf4–O3 2.134 → 2.053"], "columns": "atom | place at x = 0, in Å from the defect's middle | move to x = 1, in Å | moments at x = 0 and 1, in μB | Bader charges likewise", "nearest_atoms": ["Sn1 | -0.14 -0.07 -1.56 | 0.06 0.07 0.03 | 0.00 0.00 | 2.63 2.62", "F1 | 0.14 0.07 1.56 | -0.09 -0.12 0.19 | 0.10 0.00 | -0.77 -0.81", "O1 | 1.56 -1.12 -1.18 | 0.01 0.00 -0.01 | 0.00 0.00 | -1.34 -1.34", "O2 | -0.77 -1.48 -2.93 | 0.01 0.04 0.03 | 0.00 0.00 | -1.38 -1.38", "O3 | 1.10 1.41 -2.30 | 0.02 -0.04 -0.15 | 0.15 0.00 | -1.27 -1.33", "O4 | 0.93 1.09 -0.06 | 0.00 -0.02 0.05 | 0.69 0.00 | -0.87 -1.33", "O5 | -1.60 1.04 -0.52 | -0.02 -0.01 -0.02 | 0.00 0.00 | -1.38 -1.39", "O6 | -1.16 -1.57 -0.32 | -0.01 0.00 0.03 | 0.00 0.00 | -1.39 -1.39", "O7 | -1.25 1.02 -3.16 | -0.02 0.04 -0.03 | 0.00 0.00 | -1.40 -1.40", "Hf1 | -0.55 2.17 1.19 | 0.09 -0.10 -0.04 | 0.01 0.00 | 2.79 2.78", "Hf2 | -0.93 -0.01 3.67 | 0.00 -0.02 0.00 | 0.00 0.00 | 2.79 2.79", "O8 | 0.07 1.74 3.23 | 0.01 0.00 0.00 | 0.00 0.00 | -1.35 -1.35", "Hf3 | 2.34 -0.47 0.68 | -0.08 0.06 -0.01 | 0.01 0.00 | 2.79 2.79", "O9 | 1.28 -2.10 1.33 | 0.01 -0.01 -0.01 | 0.00 0.00 | -1.35 -1.35", "Hf4 | 0.32 2.14 -4.14 | 0.00 -0.01 -0.04 | 0.01 0.00 | 2.77 2.76", "O10 | 1.50 0.64 -4.86 | 0.02 0.02 -0.07 | 0.01 0.00 | -1.36 -1.36", "O11 | 3.49 -1.49 2.31 | -0.01 0.01 0.02 | 0.00 0.00 | -1.41 -1.41", "O12 | -1.64 3.70 2.30 | -0.01 0.02 0.01 | 0.00 0.00 | -1.40 -1.40"]}, "curves_in_HSE06": {"columns": "x | Q in u½Å | the cell's energy in eV above its own minimum, of Sn_Hf–F_i(0) | of Sn_Hf–F_i(-1). Brackets mark a point that the curve leaves out, as one charge's electrons are changing their state there or before it, and a dash one that wasn't obtained.", "points": ["-1.42 | -4.73 | 2.614 | 7.690", "-1.06 | -3.52 | 1.411 | 5.607", "-0.70 | -2.34 | 0.609 | 3.855", "-0.35 | -1.16 | 0.147 | 2.430", "0.00 | 0.00 | 0.000 | 1.344", "0.25 | 0.83 | 0.072 | 0.762", "0.50 | 1.66 | 0.284 | 0.342", "0.75 | 2.50 | 0.621 | 0.086", "1.00 | 3.33 | (1.041) | 0.000", "1.32 | 4.39 | (1.255) | 0.146", "1.65 | 5.48 | – | 0.610", "1.97 | 6.55 | – | 1.413", "2.30 | 7.64 | – | 2.618"]}, "host_crystal": {"primitive_cell_Å": ["5.1136 0.0000 -0.0068", "0.0000 5.1816 0.0000", "-0.8647 0.0000 5.2237"], "supercell_matrix": [[-1, 2, -1], [1, 2, 1], [2, -1, -1]], "nearest_image_Å": 12.4, "means_over_directions_in_r²SCAN": {"optical_permittivity": 4.55, "static_permittivity": 17.6, "mean_longitudinal_optical_phonon_meV": 83}, "masses_of_one_band_and_valley_in_HSE06": {"electron": {"density_of_states": 1.6, "harmonic_mean": 1.3}, "hole": {"density_of_states": 3.1, "harmonic_mean": 2.7}}}, "notes_on_the_results": {"notes_with_values_in_HSE06_unless_they_name_another_method": ["This Sn_Hf–F_i(-1) lies 0.05 eV above the lowest that was found at that charge. The level between the two charges' lowest states is at 1.20 eV from the valence band's edge.", "In the search for starts this pair at 0 lay above its separated parts at every Fermi level, so there it isn't bound, and would last only while they can't move."]}, "run_times": ["HSE06 relaxation and search for lower electronic states in our DFT code, 3 runs (145 atoms): 32 to 51 s each on one H100.", "HSE06 in our DFT code: both charges' relaxations, the points of both curves, and the searches for lower electronic states (145 atoms): 250 s on one H100.", "HSE06 relaxation of the perfect supercell, and band edges in the primitive cell, in our DFT code (144 atoms): 19 s on one H200.", "HSE06 electron–phonon couplings with the band edges in our DFT code (145 atoms): 166 s on one H100.", "DD-r²SCAN in our DFT code: both charges' relaxations, the points of both curves, and the searches for lower electronic states (145 atoms): 371 s on one H100.", "DD-r²SCAN relaxation of the perfect supercell, and band edges in the primitive cell, in our DFT code (144 atoms): 26 s on one H200.", "HISS in our DFT code: both charges' relaxations, the points of both curves, and the searches for lower electronic states (145 atoms): 293 s on one H100.", "HISS relaxation of the perfect supercell, and band edges in the primitive cell, in our DFT code (144 atoms): 49 s on one H200.", "r²SCAN in our DFT code: both charges' relaxations, the points of both curves, and the searches for lower electronic states (145 atoms): 1,470 s on 32 vCPUs (Intel Xeon 6975P-C).", "r²SCAN relaxation of the perfect supercell, and band edges in the primitive cell, in our DFT code (144 atoms): 21 s on 32 vCPUs (AMD EPYC)."]}